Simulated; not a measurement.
{"formula": "Fe(SeO4)F", "space_group": "P-1", "property": "electric field gradients and quadrupole couplings", "method": {"name": "r²SCAN+U (U = 2.5 eV on Fe)", "program": "dft", "known_error": "In our tests on 74 crystals, none a known magnet or with a U, 83 quadrupole couplings lay typically 10% from the measured ones, but small ones can be far off, and in four salts with nearly degenerate d orbitals Fe's Mössbauer splittings were mostly 1.6 to 3 times too large."}, "notes": ["The gradients are for atoms at rest. Vzz is the tensor's principal value of largest size. A coupling is the size of eQVzz/h, for the isotope's tabulated quadrupole moment Q (Stone, IAEA, INDC(NDS)-0833, 2021). A site's number counts its element's sites in the structure's order.", "The gradients are those of the magnetic state, whose order, uneven filling of the orbitals or slight distortion can give a site a gradient or an asymmetry that the structure's symmetry forbids. Where it makes a site's atoms differ, the largest is given. An NQR line leaves out the hyperfine field of that order, which would split it.", "The remaining notes are on the crystal's structure and ground state.", "In our tests on oxides, the gap in r²SCAN with a U missed measured ones by 0.5 eV on average, and was about as often too wide as too narrow.", "r²SCAN+U can choose the wrong magnetic order, or give one to a crystal that really has none."], "caution": "The crystal's structure or ground state is in some doubt; see the notes after the results.", "values": {"sites": {"Fe1": {"Vzz_1e21_V_per_m2": 1.85, "asymmetry": 0.44}, "Fe2": {"Vzz_1e21_V_per_m2": -1.8, "asymmetry": 0.77}, "Se": {"Vzz_1e21_V_per_m2": -1.87, "asymmetry": 0.63}, "O1": {"Vzz_1e21_V_per_m2": 18.0, "asymmetry": 0.14, "Vzz_axis": "towards a neighbouring Se", "isotope": "17O", "quadrupole_coupling_size_MHz": 11.1, "highest_NQR_line_MHz": 3.32}, "O2": {"Vzz_1e21_V_per_m2": 17.9, "asymmetry": 0.2, "Vzz_axis": "towards a neighbouring Se", "isotope": "17O", "quadrupole_coupling_size_MHz": 11.1, "highest_NQR_line_MHz": 3.3}, "O3": {"Vzz_1e21_V_per_m2": 17.5, "asymmetry": 0.16, "Vzz_axis": "towards a neighbouring Se", "isotope": "17O", "quadrupole_coupling_size_MHz": 10.8, "highest_NQR_line_MHz": 3.24}, "O4": {"Vzz_1e21_V_per_m2": 17.6, "asymmetry": 0.23, "Vzz_axis": "towards a neighbouring Se", "isotope": "17O", "quadrupole_coupling_size_MHz": 10.9, "highest_NQR_line_MHz": 3.23}, "F": {"Vzz_1e21_V_per_m2": 11.3, "asymmetry": 0.23}}}, "structure": {"cell": {"a": 5.385, "b": 5.336, "c": 7.593, "alpha": 66.85, "beta": 68.21, "gamma": 82.11}, "sites": [["Fe", "1a", 0, 0, 0], ["Fe", "1g", 0, 0.5, 0.5], ["Se", "2i", 0.3584, 0.0596, 0.2644], ["O", "2i", 0.2216, 0.1941, 0.439], ["O", "2i", 0.3268, 0.8444, 0.8442], ["O", "2i", 0.2182, 0.1719, 0.0882], ["O", "2i", 0.3353, 0.7257, 0.3789], ["F", "2i", 0.0423, 0.3386, 0.7651]], "relaxed_in": "r²SCAN+U (U = 2.5 eV on Fe)", "starting_structure": "a calculated one from the Open Quantum Materials Database"}, "ground_state": {"method": "r²SCAN+U", "program": "dft", "energy_above_hull_meV_per_atom": 0, "magnetic_order": "antiferromagnetic"}, "notes_on_the_results": {"notes": ["By Löwdin's projections, O1's p orbital along the axis of Vzz holds 1.40 electrons, and the two across it 1.82 each on average; O2's p orbital along the axis of Vzz holds 1.38 electrons, and the two across it 1.81 each on average; O4's p orbital along the axis of Vzz holds 1.38 electrons, and the two across it 1.80 each on average. These counts move charge from anions to cations, so they compare only between sites with like neighbours, and to about 0.03 electron. In our tests such counts followed large changes of a gradient, but not always those of about 10%.", "The remaining notes are on the crystal's structure and ground state.", "The crystal's relaxation moved far from the starting structure."]}, "run_times": {"this_property": ["r²SCAN+U single point with electric field gradients (28 atoms, 120 k-points, spin-polarised): 38 s on 16 vCPUs (AMD EPYC).", "r²SCAN+U single point (28 atoms, 120 k-points, spin-polarised): 49 s on 16 vCPUs (AMD EPYC).", "Together these used 23 vCPU-minutes."]}}